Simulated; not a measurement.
{"formula": "Sr2OBrCl", "space_group": "C2/m", "property": "refractive index and optical absorption", "method": {"name": "r²SCAN+rVV10 by independent particles, moved to HSE06's gap, without excitons, local fields, phonons or spin–orbit coupling", "program": "dft", "known_error": "In our tests on 54 crystals with direct gaps over 1.2 eV, it missed the refractive index measured below the gap by 3% on average, while Abbe numbers were about a quarter too high, and absorption near the edge was often only half the measured."}, "notes": ["Coordinates of k are in the reciprocal axes of the conventional cell.", "The remaining notes are on the crystal's structure and ground state.", "The gap in r²SCAN+rVV10 is typically 20 to 30% too narrow, by our tests."], "structure": {"cell": {"a": 15.252, "b": 4.113, "c": 10.916, "beta": 129.15}, "sites": [["Sr", "4i", 0.0183, 0, 0.3342], ["Sr", "4i", 0.318, 0, 0.9467], ["O", "4i", 0.1455, 0, 0.913], ["Br", "4i", 0.353, 0, 0.3614], ["Cl", "4i", 0.4125, 0, 0.7715]], "relaxed_in": "r²SCAN+rVV10", "starting_structure": "a calculated one from the Alexandria database"}, "values": {"refractive_index_at_long_wavelengths": 1.75, "electronic_permittivity": 3.06, "refractive_index_at_589_nm": 1.78, "refractive_index_at_589_nm_by_polarisation": {"at 14° from a": 1.76, "along b": 1.77, "at 53° from c": 1.8}, "birefringence_at_long_wavelengths": 0.037, "birefringence_at_589_nm": 0.04, "abbe_number": 39, "onset_of_direct_absorption_at_1_per_μm_eV": 5.05, "onset_above_band_gap_eV": 0.2, "onset_of_direct_absorption_at_10_per_μm_eV": 6.1, "direct_absorption_at_589_nm_per_μm": 0, "efficiency_of_an_ideal_solar_cell_0.5_μm_thick_by_direct_absorption_percent": 0.0}, "ground_state": {"method": "r²SCAN+rVV10", "program": "dft", "energy_above_hull_meV_per_atom": 71, "magnetic_order": "none"}, "notes_on_the_results": {"notes": ["Every transition is moved up by 0.88 eV, which makes the least direct gap 4.90 eV, as in HSE06. The band gap in HSE06 is 4.85 eV, and without phonons nothing is absorbed between the two.", "The transition across r²SCAN+rVV10's least direct gap, at the zone-boundary point k = (1, 0, 0), is forbidden or nearly so: its Kane energy 2|p|²/m is under 0.01 eV. The first transition at that point whose mean Kane energy is 1 eV or more lies 1.92 eV higher.", "Some polarisation reaches 1 per μm at 4.93 eV, and at 5.35 eV all of them do, a spread of 0.42 eV. The first polarisation lies nearly perpendicular to the bc plane and the last at 6° from c, 88° apart.", "Up to 12 eV, the mean ε₂, smoothed by 0.1 eV, has peaks of 4.7 at 8.5 eV and 4.5 at 9.9 eV.", "The onsets share the error of HSE06's gap. In our tests on crystals other than halides to which it gave 4 to 6 eV, HSE06 missed 14 measured band gaps by 0.4 eV on average, nearly always too narrow, and 28 edges of absorption by as much, either way."]}, "run_times": {"this_property": ["HSE06 single point with band energies (10 atoms, 24 k-points, bands at 4 k-points): 9 s on 16 vCPUs (Intel Xeon).", "r²SCAN+rVV10 single point with independent-particle optics (10 atoms, 81 k-points, 109 bands, k·p interpolation between the k-points): 98 s on 4 vCPUs (Intel Xeon).", "r²SCAN+rVV10 single point with independent-particle optics (10 atoms, 81 k-points, 1 k-point for the optics, 45 empty bands): 45 s on 4 vCPUs (Intel Xeon).", "Together these used 12 vCPU-minutes."]}}